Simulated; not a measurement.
{"formula": "RbBrF2", "space_group": "P6_3/mmc", "property": "refractive index and optical absorption", "method": {"name": "r²SCAN by independent particles, moved to HSE06's gap, without excitons, local fields, phonons or spin–orbit coupling", "program": "dft", "known_error": "In our tests on 54 crystals with direct gaps over 1.2 eV, it missed the refractive index measured below the gap by 3% on average, while Abbe numbers were about a quarter too high, and absorption near the edge was often only half the measured."}, "notes": ["Local fields, which are strong in a molecule or a molecular ion, would lower the index most along its bonds, and can halve the birefringence.", "The onsets rest on HSE06's gap, which is too narrow in such halides, and leave out excitons, which lower a real edge and so take back part of that error. In our tests on five, that gap lay from 1.5 eV under the measured edge of absorption to 0.3 above it.", "The remaining notes are on the crystal's structure and ground state.", "The gap of a halide in r²SCAN is typically 25 to 35% too narrow, by our tests."], "caution": "Some of these results are doubtful; see the notes after them.", "values": {"refractive_index_at_long_wavelengths": 1.51, "electronic_permittivity": 2.28, "refractive_index_at_589_nm": 1.53, "refractive_index_at_589_nm_by_polarisation": {"across c": 1.41, "along c": 1.74}, "birefringence_at_long_wavelengths": 0.307, "birefringence_at_589_nm": 0.331, "abbe_number": 41, "onset_of_direct_absorption_at_1_per_μm_eV": 6.91, "onset_above_band_gap_eV": 2.31, "onset_of_direct_absorption_at_10_per_μm_eV": 7.01, "direct_absorption_at_589_nm_per_μm": 0, "efficiency_of_an_ideal_solar_cell_0.5_μm_thick_by_direct_absorption_percent": 0.0}, "structure": {"cell": {"a": 4.61, "c": 11.743}, "sites": [["Rb", "2a", 0, 0, 0], ["Br", "2c", "1/3", "2/3", 0.25], ["F", "4f", "1/3", "2/3", 0.0817]], "relaxed_in": "r²SCAN", "starting_structure": "a calculated one from the Alexandria database"}, "ground_state": {"method": "r²SCAN", "program": "dft", "energy_above_hull_meV_per_atom": 0, "magnetic_order": "none"}, "notes_on_the_results": {"notes": ["Every transition is moved up by 1.20 eV, which makes the least direct gap 4.60 eV, as in HSE06. That is also its band gap.", "The transition across r²SCAN's least direct gap, at Γ, is forbidden or nearly so: its Kane energy 2|p|²/m is under 0.01 eV. The first transition at that point whose mean Kane energy is 1 eV or more lies 2.23 eV higher.", "Direct absorption that is under 1 per μm, but can still matter in a thick piece, begins at the least direct gap of 4.60 eV.", "Some polarisation reaches 1 per μm at 5.72 eV, but from 5.80 to 6.85 eV none does, and only at 6.93 eV do they all. By axis, it is first reached at 6.86 eV across c and 5.72 eV along c. In between, the strongest absorption falls back to 0.00 per μm, at 5.98 eV.", "Up to 12 eV, the mean ε₂, smoothed by 0.1 eV, has peaks of 12 at 7.6 eV, 0.78 at 8.7 eV and 1.1 at 10.6 eV.", "Spin–orbit coupling, which is left out, narrows the least direct gap by 0.15 eV, and may move the onsets by as much.", "A weaker band lies below the main absorption, and the onset at 1 per μm may be either's."]}, "run_times": {"this_property": ["HSE06 single point with band energies (8 atoms, 32 k-points, bands at 2 k-points): 10 s on 16 vCPUs (Intel Xeon).", "r²SCAN single point with independent-particle optics (8 atoms, 108 k-points, 70 bands, k·p interpolation between the k-points): 25 s on 4 vCPUs (Intel Xeon).", "r²SCAN single point with independent-particle optics (8 atoms, 108 k-points, 1 k-point for the optics, 18 empty bands): 7 s on 4 vCPUs (Intel Xeon).", "Together these used 4.8 vCPU-minutes."]}}